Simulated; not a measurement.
{"material": "HfO2 with Sc on 6.25% of the cation sites and compensating vacancies on 1.56% of the O sites, as a (111) film at +2% biaxial strain", "wanted": "its permittivity, stiffness and piezoelectric constants", "series": ["Fluorite oxides with 2 Sc on cation sites and 1 anion vacancy, in a cell of 32 formula units, as a (111) film at +2% strain: the host changes", "HfO2 with 2 X on cation sites and 1 anion vacancy, in a cell of 32 formula units, as a (111) film at +2% strain: the element X changes", "HfO2 with 2 Sc on cation sites and 1 anion vacancy, in a cell of 32 formula units, as a (111) film: the strain changes", "HfO2 with 2n Sc on cation sites and n anion vacancies, in a cell of 32 formula units, as a (111) film at +2% strain: the number n changes"], "method": "Plane-wave PAW DFT in our DFT code, at 0 K, in a neutral periodic cell of 32 formula units, Hf30Sc2O63, with a smooth cutoff centred at 570 eV (510 in HSE06). Structures were searched with the learned potential PET-MAD, and relaxed on the forces of r²SCAN+rVV10. The cations are in one fixed quasi-random arrangement. Vacancies and guest anions are on the lowest sites that a search of each stress-free phase found. The search for the tetragonal phase leans against forms in which Hf and Zr lose their eighth bond, so such a form can lie lower. The film is a bulk cell with no surfaces, whose plane is held at this strain from the same composition's stress-free polar phase (positive is tensile). It can stretch and shear out of that plane. The other phases are clamped to that plane, each in the lowest of the orientations that fit it best. One that wasn't found may last in an orientation that fits less well. Values in r²SCAN, PBEsol and LDA are each relaxed again in that functional, on its own lattice. Gaps are between the last filled and the first empty level on four k-points that include Γ, after a search for lower electronic states, and HSE06's are on the r²SCAN+rVV10 structures. Optical permittivities and Born charges are by perturbation theory, on k-points that our DFT code refines. The ions' harmonic response, the stiffness and the Berry phases are by finite differences on the k-point (¼, ¼, ¼).", "definitions": "Permittivities are relative and at fixed strain, stiffnesses are at fixed field, and piezoelectric constants are the proper ones. All are those of one domain, with no part from moving walls, hopping defects or a change of phase. Axes 1, 2 and 3 are x, y and z, which lie along or near each cell's a, b and c. In the polar phase a is the long axis, and c points along the polarisation as counted from the fluorite structure. The tetragonal phase has a cell like the fluorite's, and its fourfold axis is that of its largest shift, which is usually a. d33f is along the normal of the film, with the plane across it clamped. A mean is a third of the trace. Stiffnesses are the slopes of the stress in the strained state, and C13 is that of σ3. The effective polar frequency is that at which one vibration with all the Born charges' strength would give the ions' part of the permittivity. The shifts are means along axis 3, for a field or a strain along it, and linearity is tested only there. Coordinations are Hoppe's effective ones.", "known_errors": ["Mean errors of r²SCAN+rVV10 against measurements at room temperature, with marks that were set beforehand: monoclinic and polar fluorites' static permittivity, 17% on 4 values (mark 25%); bulk yttria-stabilised zirconia's static permittivity, 21% on 4 values (mark 20%) and 44% on 1 change with doping, which misses; doped tetragonal and cubic films' static permittivity, 41% on 6 values (mark 25%), which misses; yttria-stabilised zirconia's optical permittivity, 9% on 1 value (mark 10%).", "For HfO2 and its alloys alone, the sizes were off by these amounts: static permittivity −31 to +145% (8 values).", "For ZrO2 and its alloys alone, the sizes were off by these amounts: static permittivity −11 to +27% (6 values); optical permittivity +9% (1 value).", "Laboratories differ by up to about half on these permittivities. Stiffnesses, piezoelectric constants, strained films and uncompensated vacancies weren't checked against measurements.", "Against denser k-meshes, in one or two doped cells, the semilocal permittivities, stiffnesses and e33 moved by 0.2% at most, and the shears' e by under 2%, but the one k-point splits tetragonal HfO2's two equal principal values by up to 6%.", "In 16 polar cells VASP, along our DFT code's patterns of shifts, differed on average by 2.9% in the ions' part of ε33, 3.7% in e33 and 0.6% in C33.", "In 3 doped hafnias, the standard deviation between two or three quasi-random arrangements was 0 to 2% in the monoclinic phase's mean static permittivity, 1 to 5% in the polar one's, 18 to 39% in the tetragonal one's and 7 to 43% in e33.", "In 5 doped zirconias, the standard deviation between two or three quasi-random arrangements was 0 to 1% in the monoclinic phase's mean static permittivity, 1 to 10% in the polar one's, 2 to 7% in the tetragonal one's and 3 to 32% in e33."], "doubts": ["Some of these results are doubtful; see the notes after them."], "phases": {"polar orthorhombic (Pca2₁)": {"mean_static_permittivity": {"r²SCAN+rVV10": 23.5, "r²SCAN": 24.7, "PBEsol": 25.2, "LDA": 23.5}, "static_permittivity_normal_to_the_film": {"r²SCAN+rVV10": 21.7, "r²SCAN": 22.5, "PBEsol": 23.2, "LDA": 22.1}, "static_permittivity_11_22_33": {"r²SCAN+rVV10": [19.9, 24.9, 25.8], "r²SCAN": [20.3, 26.2, 27.5], "PBEsol": [21.2, 27.0, 27.3], "LDA": [20.2, 25.3, 25.0]}, "mean_optical_permittivity": {"r²SCAN+rVV10": 4.68, "r²SCAN": 4.66, "PBEsol": 5.08, "LDA": 5.11}, "e33_C_per_m2": {"r²SCAN+rVV10": -1.24, "r²SCAN": -1.35, "PBEsol": -1.21, "LDA": -1.17}, "e31_C_per_m2": {"r²SCAN+rVV10": -2.34, "r²SCAN": -3.0, "PBEsol": -2.32, "LDA": -1.68}, "e32_C_per_m2": {"r²SCAN+rVV10": -1.6, "r²SCAN": -1.77, "PBEsol": -1.58, "LDA": -1.41}, "e15_C_per_m2": {"r²SCAN+rVV10": -0.37, "r²SCAN": -0.5, "PBEsol": -0.37, "LDA": -0.23}, "e24_C_per_m2": {"r²SCAN+rVV10": 0.63, "r²SCAN": 0.59, "PBEsol": 0.68, "LDA": 0.76}, "d33f_pm_per_V": {"r²SCAN+rVV10": 0.06, "r²SCAN": -0.07, "PBEsol": 0.3, "LDA": 0.59}, "C11_C22_C33_GPa": {"r²SCAN+rVV10": [318, 387, 391], "r²SCAN": [274, 380, 385], "PBEsol": [304, 368, 373], "LDA": [357, 391, 394]}, "C23_C13_C12_GPa": {"r²SCAN+rVV10": [118, 84, 115], "r²SCAN": [112, 67, 97], "PBEsol": [114, 84, 111], "LDA": [126, 106, 135]}, "C44_C55_C66_GPa": {"r²SCAN+rVV10": [83, 69, 110], "r²SCAN": [81, 58, 104], "PBEsol": [77, 63, 103], "LDA": [81, 75, 114]}, "gap_eV": {"r²SCAN+rVV10": 3.96, "r²SCAN": 4.06, "PBEsol": 3.6, "LDA": 3.54, "HSE06": 5.13}, "lattice_constants_A": {"r²SCAN+rVV10": [5.269, 5.056, 5.094], "r²SCAN": [5.286, 5.068, 5.107], "PBEsol": [5.264, 5.055, 5.09], "LDA": [5.214, 5.013, 5.047]}, "what_explains_them_in_r²SCAN+rVV10": {"angles_deg": [91.4, 91.4, 91.4], "volume_per_cation_site_A3": 33.89, "density_g_per_cm3": 9.879, "by_element": {"Sc": {"coordination": 6.0, "bond_A": 2.142, "bader_charge_e": 2.12, "mean_born_charge_e": 3.9, "shift_against_O_pm_per_MV_per_cm": 1.2, "shift_against_O_pm_per_percent_of_strain": -1.45}, "Hf": {"coordination": 6.6, "bond_A": 2.137, "bader_charge_e": 2.73, "mean_born_charge_e": 5.17, "shift_against_O_pm_per_MV_per_cm": 0.87, "shift_against_O_pm_per_percent_of_strain": -0.91}, "O": {"coordination": 3.4, "bond_A": 2.138, "bader_charge_e": -1.37, "mean_born_charge_e": -2.59}}, "mean_stress_in_the_plane_GPa": 6.7, "anions'_mean_polar_shift_A": 0.251, "vacancies'_and_guest_anions'_sites": [{"what": "anion vacancy", "bonded_sites": ["Hf", "Hf", "Sc"], "nearest_dopant_A": 2.0}], "effective_polar_frequency_per_cm": 284, "ions'_part_of_the_permittivity_33": {"linear": 21.2, "between fields of ±1 MV/cm": 21.2}, "with_the_ions_clamped": {"e33_C_per_m2": 0.57, "C33_GPa": 431}, "ions'_part_of_e33_C_per_m2": {"linear": -1.81, "between strains of ±0.5%": -1.82}}, "second_code": {"method": "VASP 6.6.1, in r²SCAN+rVV10 at 600 eV on a shifted 2×2×2 k-mesh, from its own forces, stresses and Berry phases at our DFT code's structure, with the ions free only along our DFT code's patterns of shifts", "ions'_part_of_the_permittivity_33": {"our DFT code": 21.15, "VASP": 20.54}, "e33_C_per_m2": {"our DFT code": -1.24, "VASP": -1.29}, "C33_GPa": {"our DFT code": 391, "VASP": 394}}}, "tetragonal (P4₂/nmc)": {"orientation": "It has its fourfold axis at about 55° to the film's normal.", "mean_static_permittivity": {"r²SCAN+rVV10": 29.9, "r²SCAN": 29.8, "PBEsol": 31.1, "LDA": 33.4}, "static_permittivity_normal_to_the_film": {"r²SCAN+rVV10": 24.6, "r²SCAN": 25.2, "PBEsol": 26.0, "LDA": 27.5}, "static_permittivity's_principal_values": {"r²SCAN+rVV10": [18.5, 28.7, 42.3], "r²SCAN": [18.3, 28.4, 42.8], "PBEsol": [19.4, 30.3, 43.6], "LDA": [20.3, 32.6, 47.3]}, "mean_optical_permittivity": {"r²SCAN+rVV10": 4.67, "r²SCAN": 4.63, "PBEsol": 5.06, "LDA": 5.1}, "gap_eV": {"r²SCAN+rVV10": 4.47, "r²SCAN": 4.49, "PBEsol": 4.04, "LDA": 4.05, "HSE06": 5.67}, "lattice_constants_A": {"r²SCAN+rVV10": [5.196, 5.078, 5.078], "r²SCAN": [5.218, 5.086, 5.092], "PBEsol": [5.189, 5.075, 5.078], "LDA": [5.135, 5.037, 5.034]}, "share_of_Hf_and_Zr_with_eight_bonds_of_those_that_vacancies_allow": {"r²SCAN+rVV10": 0.38, "r²SCAN": 0.3, "PBEsol": 0.34, "LDA": 0.46}, "what_explains_them_in_r²SCAN+rVV10": {"angles_deg": [91.4, 92.4, 92.0], "volume_per_cation_site_A3": 33.43, "density_g_per_cm3": 10.015, "by_element": {"Sc": {"coordination": 5.6, "bond_A": 2.124, "bader_charge_e": 2.11, "mean_born_charge_e": 3.87, "shift_against_O_pm_per_MV_per_cm": 1.7}, "Hf": {"coordination": 6.6, "bond_A": 2.13, "bader_charge_e": 2.73, "mean_born_charge_e": 5.17, "shift_against_O_pm_per_MV_per_cm": 1.39}, "O": {"coordination": 3.4, "bond_A": 2.131, "bader_charge_e": -1.37, "mean_born_charge_e": -2.59}}, "mean_stress_in_the_plane_GPa": 1.4, "anions'_mean_tetragonal_shift_along_a_b_c_A": [0.29, 0.01, 0.01], "vacancies'_and_guest_anions'_sites": [{"what": "anion vacancy", "bonded_sites": ["Hf", "Hf", "Hf", "Sc"], "nearest_dopant_A": 2.1}], "effective_polar_frequency_per_cm": 246, "ions'_part_of_the_permittivity_33": {"linear": 33.3, "between fields of ±1 MV/cm": 33.5}}}, "monoclinic (P2₁/c)": {"orientation": "It has its long axis (when stress-free) at about 55° to the film's normal, its twofold axis at about 55° to the film's normal and the normal within its obtuse angle.", "mean_static_permittivity": {"r²SCAN+rVV10": 18.1, "r²SCAN": 18.4, "PBEsol": 19.0, "LDA": 18.2}, "static_permittivity_normal_to_the_film": {"r²SCAN+rVV10": 18.7, "r²SCAN": 19.1, "PBEsol": 19.6, "LDA": 18.7}, "static_permittivity's_principal_values": {"r²SCAN+rVV10": [15.4, 19.0, 19.9], "r²SCAN": [15.4, 19.4, 20.4], "PBEsol": [16.0, 20.1, 21.0], "LDA": [15.5, 19.2, 20.0]}, "mean_optical_permittivity": {"r²SCAN+rVV10": 4.68, "r²SCAN": 4.64, "PBEsol": 5.07, "LDA": 5.1}, "gap_eV": {"r²SCAN+rVV10": 4.07, "r²SCAN": 4.19, "PBEsol": 3.69, "LDA": 3.59, "HSE06": 5.26}, "lattice_constants_A": {"r²SCAN+rVV10": [5.098, 5.292, 4.938], "r²SCAN": [5.119, 5.301, 4.952], "PBEsol": [5.098, 5.293, 4.932], "LDA": [5.047, 5.254, 4.889]}, "what_explains_them_in_r²SCAN+rVV10": {"angles_deg": [90.4, 95.3, 90.6], "volume_per_cation_site_A3": 33.16, "density_g_per_cm3": 10.096, "by_element": {"Sc": {"coordination": 6.1, "bond_A": 2.123, "bader_charge_e": 2.11, "mean_born_charge_e": 3.9, "shift_against_O_pm_per_MV_per_cm": 0.53}, "Hf": {"coordination": 6.6, "bond_A": 2.12, "bader_charge_e": 2.72, "mean_born_charge_e": 5.13, "shift_against_O_pm_per_MV_per_cm": 0.52}, "O": {"coordination": 3.4, "bond_A": 2.118, "bader_charge_e": -1.36, "mean_born_charge_e": -2.57}}, "mean_stress_in_the_plane_GPa": -2.8, "vacancies'_and_guest_anions'_sites": [{"what": "anion vacancy", "bonded_sites": ["Hf", "Hf", "Sc"], "nearest_dopant_A": 2.1}], "effective_polar_frequency_per_cm": 341, "ions'_part_of_the_permittivity_33": {"linear": 14.2, "between fields of ±1 MV/cm": 14.2}}}}, "changes": {"from": "HfO2 with Sc on 6.25% of the cation sites and compensating vacancies on 1.56% of the O sites, as a (111) film at 0% biaxial strain", "the polar phase's static permittivity normal to the film": {"r²SCAN+rVV10": 1.1, "r²SCAN": 1.3, "PBEsol": 1.3, "LDA": 1.3, "methods_agree_on_the_sign": "yes"}, "the polar phase's e33, in C/m²": {"r²SCAN+rVV10": -0.06, "r²SCAN": -0.28, "PBEsol": -0.08, "LDA": 0.09, "methods_agree_on_the_sign": "no"}, "the polar phase's d33 with its plane clamped, in pm/V": {"r²SCAN+rVV10": 1.41, "r²SCAN": 1.4, "PBEsol": 1.59, "LDA": 1.64, "methods_agree_on_the_sign": "yes"}, "the tetragonal phase's static permittivity normal to the film, with its fourfold axis at about 55° to the film's normal": {"r²SCAN+rVV10": -2.3, "r²SCAN": -2.9, "PBEsol": -1.3, "LDA": 1.8, "methods_agree_on_the_sign": "no", "note": "In at least one method the other case's tetragonal cell is far from its pure phase."}}, "r²SCAN+rVV10_structure_of_the_polar_phase": {"cell_A": [[10.536, -0.127, -0.127], [-0.121, 10.111, -0.127], [-0.121, -0.127, 10.186]], "fractional_positions": {"Sc": "0.9835 0.9937 0.9969; 0.7792 0.4725 0.7387", "Hf": "0.9831 0.9895 0.5032; 0.0135 0.7563 0.7522; 0.0169 0.7593 0.2479; 0.9810 0.4905 0.9983; 0.9840 0.4910 0.4979; 0.0170 0.2561 0.7511; 0.0157 0.2567 0.2452; 0.7677 0.9910 0.7492; 0.7700 0.9974 0.2540; 0.7414 0.7686 0.0176; 0.7349 0.7567 0.5016; 0.7670 0.4944 0.2519; 0.7360 0.2571 0.0016; 0.7345 0.2562 0.4988; 0.4836 0.9898 0.9972; 0.4825 0.9938 0.4974; 0.4945 0.7631 0.7377; 0.5136 0.7580 0.2486; 0.4872 0.4896 0.0031; 0.4872 0.4885 0.5042; 0.5177 0.2589 0.7500; 0.5155 0.2584 0.2479; 0.2608 0.9966 0.7509; 0.2661 0.9943 0.2487; 0.2324 0.7586 0.0015; 0.2307 0.7589 0.4998; 0.2687 0.4923 0.7533; 0.2676 0.4938 0.2519; 0.2332 0.2589 0.0035; 0.2332 0.2587 0.5002", "O": "0.8551 0.8520 0.8753; 0.8829 0.8546 0.6274; 0.8630 0.8581 0.3776; 0.8839 0.8594 0.1310; 0.9191 0.5963 0.8276; 0.8213 0.5904 0.5666; 0.9349 0.5933 0.3222; 0.8167 0.5944 0.0731; 0.8699 0.3470 0.8741; 0.8885 0.3530 0.6224; 0.8615 0.3580 0.3735; 0.8854 0.3620 0.1253; 0.9335 0.0882 0.8158; 0.8150 0.0881 0.5709; 0.9345 0.0953 0.3291; 0.8186 0.0969 0.0796; 0.6108 0.8593 0.8762; 0.6282 0.8936 0.6264; 0.6122 0.8920 0.3771; 0.6354 0.8999 0.1271; 0.5796 0.6516 0.5916; 0.6817 0.6595 0.3233; 0.5748 0.6586 0.0740; 0.6181 0.3957 0.8761; 0.6357 0.3878 0.6235; 0.6138 0.3945 0.3759; 0.6354 0.3929 0.1262; 0.6794 0.1506 0.8266; 0.5684 0.1585 0.5730; 0.6803 0.1591 0.3218; 0.5672 0.1593 0.0711; 0.3567 0.8590 0.8708; 0.3778 0.8643 0.6203; 0.3609 0.8581 0.3717; 0.3882 0.8587 0.1218; 0.4438 0.5952 0.8292; 0.3269 0.6023 0.5837; 0.4345 0.5961 0.3319; 0.3221 0.5948 0.0770; 0.3660 0.3579 0.8765; 0.3868 0.3602 0.6276; 0.3635 0.3599 0.3775; 0.3850 0.3586 0.1277; 0.4351 0.0890 0.8210; 0.3166 0.0952 0.5726; 0.4337 0.0944 0.3238; 0.3203 0.0911 0.0703; 0.1121 0.8909 0.8760; 0.1312 0.8944 0.6255; 0.1132 0.8942 0.3774; 0.1386 0.8890 0.1284; 0.1802 0.6550 0.8234; 0.0706 0.6581 0.5745; 0.1819 0.6572 0.3241; 0.0685 0.6580 0.0721; 0.1164 0.3961 0.8767; 0.1379 0.3961 0.6258; 0.1137 0.3926 0.3751; 0.1356 0.3963 0.1257; 0.1831 0.1615 0.8232; 0.0692 0.1593 0.5730; 0.1833 0.1596 0.3201; 0.0712 0.1605 0.0726"}}, "notes_on_the_results": {"doubts": ["In every method the tetragonal cell has distorted with the cell's own period, and only 30 to 46% of the Hf and Zr that could have eight bonds keep them. That can halve its permittivity."]}, "run_times": ["one phase's search with PET-MAD, and its r²SCAN+rVV10 relaxations in our DFT code, 3 runs (95 atoms): 795 to 1,087 s each on 4 vCPUs (AMD EPYC).", "one phase's search with PET-MAD, and its r²SCAN+rVV10 relaxations in our DFT code, 3 runs (95 atoms): 920 to 1,996 s each on 8 vCPUs (AMD EPYC).", "one phase's r²SCAN+rVV10 relaxations in our DFT code as a clamped film, with starts and steps from PET-MAD, 3 runs (95 atoms): 172 to 967 s each on 8 vCPUs (AMD EPYC 9755).", "r²SCAN+rVV10 relaxations and responses to fields and strains, for 3 phases, in our DFT code (95 atoms): 19,580 s on 8 vCPUs (Intel Xeon).", "the phases relaxed again in r²SCAN, in our DFT code, with steps from PET-MAD (95 atoms): 293 s on 8 vCPUs (AMD EPYC).", "r²SCAN relaxations and responses to fields and strains, for 3 phases, in our DFT code (95 atoms): 4,778 s on 16 vCPUs (Intel Xeon).", "the phases relaxed again in PBEsol, in our DFT code, with steps from PET-MAD (95 atoms): 440 s on 8 vCPUs (AMD EPYC).", "PBEsol relaxations and responses to fields and strains, for 3 phases, in our DFT code (95 atoms): 3,440 s on 16 vCPUs (Intel Xeon).", "the phases relaxed again in LDA, in our DFT code, with steps from PET-MAD (95 atoms): 208 s on 8 vCPUs (Intel Xeon).", "LDA relaxations and responses to fields and strains, for 3 phases, in our DFT code (95 atoms): 1,643 s on 16 vCPUs (Intel Xeon).", "HSE06 single points in our DFT code, with a search for lower electronic states (95 atoms): 1,008 s on 16 vCPUs (AMD EPYC)."]}